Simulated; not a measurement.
{"formula": "TlAgCeBr6", "space_group": "P-31c", "property": "band gap", "method": {"name": "HSE06, without phonons or spin–orbit coupling, but for the values that name the coupling", "program": "dft", "known_error": "In our three tests on gaps that end in an empty f level, HSE06 without spin–orbit coupling lay 0 to 1.1 eV above the measured optical gap."}, "notes": ["HSE06's band edges were sought on its k-mesh, at points where the ground state's bands lie at or near their edges, and where its own levels pointed to a narrower gap. So a place that symmetry doesn't fix is usually taken from those bands, and is only rough.", "The change that spin–orbit coupling makes to the gap is from HSE06 made self-consistent with it.", "In our tests on five halides of Tl or Pb, HSE06's gap with the coupling was 0.4 to 1.0 eV narrower than the measured one.", "Coordinates of k are in the reciprocal axes of the conventional cell.", "The remaining notes are on the crystal's structure and ground state.", "r²SCAN leaves the 4f electron of trivalent Ce at the Fermi level, which can make an insulator a metal. A partly filled 4f shell has several states in r²SCAN, and a calculation can end in one that is up to 0.1 eV per atom above the lowest."], "caution": "The crystal's structure or ground state is in some doubt; see the notes after the results.", "values": {"band_gap_eV": 1.46, "gap_type": "direct", "valence_top_at": "near k = (0.34, 0.33, 0.43)", "conduction_bottom_at": "near k = (0.34, 0.33, 0.43)", "least_direct_gap_eV": 1.46, "band_gap_with_spin_orbit_eV": 1.28, "least_direct_gap_with_spin_orbit_eV": 1.28}, "structure": {"cell": {"a": 7.189, "c": 13.942}, "sites": [["Tl", "2b", 0, 0, 0], ["Ag", "2c", "1/3", "2/3", 0.25], ["Ce", "2d", "2/3", "1/3", 0.25], ["Br", "12i", 0.0048, 0.3679, 0.6317]], "relaxed_in": "r²SCAN+rVV10", "starting_structure": "a calculated one from the Alexandria database"}, "ground_state": {"method": "r²SCAN+rVV10", "program": "dft", "energy_above_hull_meV_per_atom": 41, "band_gap_eV": 0.49, "band_gap_with_spin_orbit_eV": 0.42, "magnetic_order": "none"}, "notes_on_the_results": {"notes": ["The coupling changes the ground state's gap by at most a third, and on average narrows its direct gaps by under a third of the least one, so the bands are taken not to be inverted by it.", "The remaining notes are on the crystal's structure and ground state.", "Its Ce comes out tetravalent, with no moment, which is doubtful in a compound without N, O, F or Cl: in our tests Ce was trivalent in all 30 such compounds that had a gap and a measured structure, though most of their formulas ask for that. So the real crystal, if it exists, may have moments on Ce, and then a narrower gap or none, whatever the method's usual error."]}, "run_times": {"this_property": ["HSE06 single point with band energies (18 atoms, 32 k-points, bands at 1 k-point): 1.7 min on 32 vCPUs (Intel Xeon).", "HSE06 single point with band energies, 2 runs (18 atoms, bands at 3 k-points): 3.5 min (18 k-points) and 3.5 min (12 k-points) on 16 vCPUs (Intel Xeon).", "HSE06+SOC single point with band energies (18 atoms, 18 k-points, bands at 2 k-points): 38 min on 16 vCPUs (Intel Xeon).", "Together these used 13 vCPU-hours."]}}